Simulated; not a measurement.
{"reaction": "Hf(NMe2)2 → Hf(NMe2) + NMe2", "what": "Loss of NMe2 from bis(dimethylamido)hafnium as a radical, in the gas", "ligands": {"NMe2": "dimethylamido"}, "about": "Each species is calculated as one uncharged molecule in vacuum, in its lowest form found, whatever its form in a real solid, liquid or vapour. Molecules are chosen to fill series, and some have never been made.", "series": ["Loss of NMe2 from M(NMe2)2 as a radical, in the gas", "Loss of X from HfX2 as a radical, in the gas", "Loss of NMe2 from Hf(NMe2)ₙ as a radical, in the gas"], "method": {"program": "The DFT code, in Gaussian basis sets, with all electrons and scalar relativity (X2C).", "structures": "Shapes, conformers and spins were searched with the learned potential OrbMol-v2. The lowest few of each spin were then relaxed in PBE0-D3(BJ), which also gave the harmonic vibrations. That used x2c-TZVPPall on C and H, and the energies' basis on other atoms.", "energies": "Single points on those structures, each with a search for lower electronic states, in x2c-TZVPPall (quadruple zeta from K on) with added diffuse functions, and with no counterpoise correction. Open shells are unrestricted, and so is a singlet where that lowers it. Each species has the spin that is lowest in ωB97M-V, which is the main method. ωB97M(2) is a double hybrid. Its second-order term can fail badly for a partly filled d shell, above all in the first row.", "CCSD(T)": "On restricted Hartree–Fock orbitals, in x2c-TZVPPall, plus MP2's change on going to x2c-QZVPPall with added diffuse functions. Hf to Hg instead have cc-pwCVTZ-PP and cc-pwCVQZ-PP, with core potentials. The valence is correlated, with any shells just under it, and the rest is frozen. It isn't extrapolated to a complete basis.", "thermal_terms": "An ideal gas at 1 bar, of rigid rotors with PBE0-D3(BJ)'s unscaled harmonic vibrations. The entropy of modes under about 100 cm⁻¹ is damped by Grimme's formula. Only one conformer counts, so entropies and free energies of floppy molecules are rough. All the methods share these terms, and the spin–orbit shift.", "charges_and_bond_orders": "Intrinsic charges and spin populations come from the DFT code's own form of intrinsic atomic orbitals, and bond orders are Wiberg–Mayer indices in similar orbitals.", "spin_orbit_coupling": "Its shift is that of self-consistent two-component PBE0, in a triple-zeta basis with spin–orbit core potentials on heavy atoms. A light degenerate radical has its first-order lowering instead, and a free F, Cl or Br atom has its hydride's shift plus that lowering (an atom's from the DFT code's built-in PBE atom)."}, "check_against_measurements": "This reaction counts as unchecked, as the check had too few cases like it. On 30 measured transition metals' bond enthalpies (nearly all to F, Cl or methyl, and none of them to Zr or Hf), ωB97M-V is off by a mean of 18 kJ/mol (4.8%), and passes the marks that were set beforehand.", "check_of_the_search": "Of 139 random reactions that were searched again, with 2.5 times the effort and other random starts, 0 of 263 species and 2 of 32 saddles came out over 4 kJ/mol lower. The largest fall in a barrier was 41 kJ/mol (13%). The reaction enthalpies moved by a mean of 0.1 kJ/mol (0.04%). That leaves out 1 whose repeat hadn't ended.", "products_less_reactants": {"enthalpy_at_298_K_kJ_per_mol": {"ωB97M-V": 382.4, "PBE0-D3(BJ)": 377.6, "r²SCAN-D4": 378.4, "ωB97M(2)": 402.4, "CCSD(T)": 403.0}, "agreement": "The 5 values agree on its sign. They span 25 kJ/mol, or 7% of ωB97M-V's.", "its_parts_kJ_per_mol": {"ωB97M-V electronic energy": 399.1, "spin–orbit shift": -7.2, "PBE0-D3(BJ) zero-point energy": -10.6, "heating to 298 K": 1.1}, "PBE0-D3(BJ)_entropy_at_298_K_J_per_mol_K": 185, "ωB97M-V_Gibbs_energy_at_1_bar_kJ_per_mol": {"298 K": 327, "500 K": 288, "700 K": 250}, "D3(BJ)_dispersion's_part_of_PBE0's_value_kJ_per_mol": 7.7}, "the_broken_bond_in_PBE0-D3(BJ)": {"ligand": "NMe2", "distances_Å": {"Hf–N": 1.986}, "bond_order": 1.12, "relaxed_force_constant_N_per_m": 344, "ligand's_intrinsic_charge_e": -0.27, "ligand's_Bader_charge_e": -0.61, "electronic_energy_to_part_the_unrelaxed_fragments_kJ_per_mol": 397, "their_relaxation_afterwards_kJ_per_mol": {"the rest": -2, "the ligand": -2}}, "ceilings_on_the_rate": {"method": "A rough ceiling, as no path was searched: the equilibrium constant, times the rate at which the two products would rejoin if every collision of hard spheres 5 Å across did so, and at most kT/h. A barrier to rejoining, a change of spin or the need to line up makes the real rate lower, perhaps by powers of ten. It's the forward rate alone, in the high-pressure limit, so a small molecule at a reactor's pressure can be far slower, and a surface far faster. The rates aren't checked against measurements, and an error of 10 kJ/mol changes one 8-fold at 300 °C. The methods share their entropies, whose error can be tenfold too, and isn't in the spread.", "200 °C": {"log10_of_the_rate_per_s": {"ωB97M-V": -22.6, "PBE0-D3(BJ)": -22.1, "r²SCAN-D4": -22.1, "ωB97M(2)": -24.8, "CCSD(T)": -24.9}, "spread_across_methods_in_powers_of_ten": 2.8, "in_ωB97M-V": {"set_by": "the products' parting", "ΔH_kJ_per_mol": 381, "log10_of_the_prefactor_of_exp(−ΔH/RT)_per_s": 19.4}}, "300 °C": {"log10_of_the_rate_per_s": {"ωB97M-V": -15.2, "PBE0-D3(BJ)": -14.8, "r²SCAN-D4": -14.9, "ωB97M(2)": -17.1, "CCSD(T)": -17.1}, "spread_across_methods_in_powers_of_ten": 2.3, "in_ωB97M-V": {"set_by": "the products' parting", "ΔH_kJ_per_mol": 379, "log10_of_the_prefactor_of_exp(−ΔH/RT)_per_s": 19.3}}, "400 °C": {"log10_of_the_rate_per_s": {"ωB97M-V": -10.1, "PBE0-D3(BJ)": -9.7, "r²SCAN-D4": -9.8, "ωB97M(2)": -11.6, "CCSD(T)": -11.7}, "spread_across_methods_in_powers_of_ten": 2.0, "in_ωB97M-V": {"set_by": "the products' parting", "ΔH_kJ_per_mol": 378, "log10_of_the_prefactor_of_exp(−ΔH/RT)_per_s": 19.3}}}, "species": [{"species": "Hf(NMe2)2", "name": "bis(dimethylamido)hafnium", "formula": "C4H12HfN2", "spin": "singlet", "spins_tried": ["singlet", "triplet"], "starts_relaxed": {"by the learned potential": 66, "by DFT, until clearly higher": 2}, "in_PBE0-D3(BJ)": {"bonds_to_the_centre": [{"ligand": "NMe2", "count": 2, "distances_Å": {"Hf–N": 1.986}, "bond_order": 1.12, "relaxed_force_constant_N_per_m": 344, "ligand's_intrinsic_charge_e": -0.27}], "angles_degrees": {"N–Hf–N": [127]}, "centre's_charge_e": {"intrinsic": 0.54, "Bader": 1.22}, "dipole_moment_D": 1.22, "highest_filled_level_eV": -4.33, "orbital_gap_eV": 3.31, "zero_point_energy_kJ_per_mol": 425.6, "entropy_at_298_K_J_per_mol_K": 428, "strongest_harmonic_infrared_bands_[cm⁻¹,km/mol]": [[957, 166], [1223, 58], [1300, 86], [2984, 218], [3026, 269]], "atoms_Å": "Hf 0.000 0.000 0.000; C -2.728 0.123 -0.887; N -1.545 0.952 -0.805; C -1.738 2.279 -1.321; H -3.062 -0.013 -1.923; H -3.561 0.541 -0.307; H -2.530 -0.881 -0.481; H -2.025 2.262 -2.381; H -0.816 2.857 -1.234; H -2.524 2.815 -0.772; C 2.704 -0.263 0.927; N 1.826 0.713 0.320; C 2.457 1.981 0.079; H 2.175 -1.215 1.091; H 3.570 -0.487 0.292; H 3.070 0.070 1.907; H 3.317 1.882 -0.596; H 2.817 2.435 1.012; H 1.750 2.676 -0.380"}}, {"species": "Hf(NMe2)", "name": "(dimethylamido)hafnium", "formula": "C2H6HfN", "spin": "doublet", "⟨S²⟩_in_ωB97M-V": 0.762, "spins_tried": ["doublet", "quartet"], "starts_relaxed": {"by the learned potential": 34, "by DFT, until clearly higher": 2}, "in_PBE0-D3(BJ)": {"bonds_to_the_centre": [{"ligand": "NMe2", "count": 1, "distances_Å": {"Hf–N": 1.968}, "bond_order": 1.21, "relaxed_force_constant_N_per_m": 371, "ligand's_intrinsic_charge_e": -0.22}], "centre's_charge_e": {"intrinsic": 0.22, "Bader": 0.55}, "centre's_intrinsic_spin_population": 1.04, "dipole_moment_D": 1.43, "highest_filled_level_eV": -4.12, "orbital_gap_eV": 2.83, "zero_point_energy_kJ_per_mol": 212.2, "entropy_at_298_K_J_per_mol_K": 334, "strongest_harmonic_infrared_bands_[cm⁻¹,km/mol]": [[970, 75], [1211, 38], [2991, 120], [3045, 49], [3073, 75]], "atoms_Å": "Hf 0.000 0.000 0.000; C -0.019 1.728 2.454; N -0.779 1.209 1.343; C -2.153 1.646 1.300; H -0.453 1.422 3.414; H 0.023 2.824 2.431; H 1.009 1.354 2.418; H -2.223 2.737 1.214; H -2.700 1.337 2.200; H -2.663 1.210 0.434"}}, {"species": "NMe2", "name": "dimethylaminyl radical", "formula": "C2H6N", "smiles": "C[N]C", "spin": "doublet", "⟨S²⟩_in_ωB97M-V": 0.754}], "run_times": ["search over shapes, conformers and spins, with the learned potential OrbMol-v2, 3 runs (9 to 19 atoms): 11 to 210 s each on 4 vCPUs (AMD EPYC, Intel Xeon).", "PBE0-D3(BJ) relaxations and vibrations, in the DFT code (19 atoms): 1,244 s on 8 vCPUs (AMD EPYC).", "single points in four functionals, with PBE0's charges and bond orders, in the DFT code (19 atoms): 543 s on 8 vCPUs (AMD EPYC).", "PBE0-D3(BJ) relaxations and vibrations, in the DFT code, 2 runs (9 to 10 atoms): 16 to 655 s each on 4 vCPUs (AMD EPYC).", "single points in four functionals, with PBE0's charges and bond orders, in the DFT code, 2 runs (9 to 10 atoms): 31 to 342 s each on 4 vCPUs (AMD EPYC).", "PBE0 single points without and with spin–orbit coupling, in the DFT code (19 atoms): 119 s on 8 vCPUs (AMD EPYC).", "CCSD(T) in a triple-zeta basis, and MP2 in a quadruple-zeta one, in the DFT code (19 atoms): 321 s on 32 vCPUs (AMD EPYC).", "PBE0 single points without and with spin–orbit coupling, in the DFT code, 2 runs (9 to 10 atoms): 23 to 42 s each on 4 vCPUs (AMD EPYC).", "CCSD(T) in a triple-zeta basis, and MP2 in a quadruple-zeta one, in the DFT code (10 atoms): 451 s on 16 vCPUs (AMD EPYC).", "CCSD(T) in a triple-zeta basis, and MP2 in a quadruple-zeta one, in the DFT code (9 atoms): 28 s on 8 vCPUs (AMD EPYC).", "PBE0-D3(BJ) single points of the two unrelaxed fragments, in the DFT code (10 atoms): 31 s on 4 vCPUs (AMD EPYC)."]}